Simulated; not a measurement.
{"formula": "Y2MgCu3", "space_group": "P-3m1", "property": "plasma frequency and Fermi velocity", "method": {"name": "r²SCAN", "program": "The DFT code and BoltzTraP2 26.3.1", "known_error": "In our tests on 28 metals, its plasma frequencies missed the measured ones by 13% in the median and were mostly too high, most of all in the magnets Fe and FeSn, at 1.7 and 2.6 times the measured."}, "notes": ["BoltzTraP2 interpolated the bands from 1791 irreducible k-points. The sums over the Fermi surface are at 300 K, without spin–orbit coupling. The plasma frequency is Drude's, unscreened. All electrons are taken to have one mean free path λ, which isn't calculated. Correlations that make electrons heavier are left out."], "structure": {"cell": {"a": 4.765, "c": 11.639}, "sites": [["Y", "1a", 0, 0, 0], ["Y", "1b", 0, 0, 0.5], ["Y", "2d", "1/3", "2/3", 0.1805], ["Mg", "2d", "1/3", "2/3", 0.6634], ["Cu", "2c", 0, 0, 0.2523], ["Cu", "2d", "1/3", "2/3", 0.4265], ["Cu", "2d", "1/3", "2/3", 0.9132]], "relaxed_in": "r²SCAN", "starting_structure": "a calculated one from the Alexandria database"}, "values": {"plasma_frequency_eV": 3.47, "rms_fermi_velocity_1e5_m_per_s": 3.84, "resistivity_times_mean_free_path_1e-16_ohm_m2": 16.9, "lowest_plasma_frequency_eV": 3.31, "highest_plasma_frequency_eV": 3.77, "resistivity_times_mean_free_path_along_best_axis_1e-16_ohm_m2": 15.0, "resistivity_times_mean_free_path_along_worst_axis_1e-16_ohm_m2": 18.1}, "ground_state": {"method": "r²SCAN", "program": "dft", "energy_above_hull_meV_per_atom": 54, "magnetic_order": "none"}, "notes_on_the_results": {"notes": ["The plasma frequency is 3.31 eV in the ab plane and 3.77 along c, with a root mean square of 3.47. On their own k-mesh, these sums have 0.60 states per eV and atom at the Fermi level.", "The resistivity times λ is 18.1 × 10⁻¹⁶ Ω m² in the ab plane and 15.0 along c, with a harmonic mean of 16.9."]}, "run_times": {"this_property": ["r²SCAN single point with band energies, 10 runs (12 atoms, 243 k-points): from 11 s (bands at 50 k-points) to 76 s (bands at 896 k-points) on 16 vCPUs (Intel Xeon), summing to 5.5 min.", "BoltzTraP2, band interpolation and Boltzmann transport, 5 runs (12 atoms, 6 bands): from 4 s (50 irreducible k-points) to 20 s (1,791 irreducible k-points) on 4 vCPUs (Intel Xeon), summing to 41 s.", "Together these used 90 vCPU-minutes."]}}